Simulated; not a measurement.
{"formula": "Rb2NaErF6", "space_group": "Fm-3m", "property": "lattice thermal conductivity", "of": {"temperature_K": 300}, "method": {"name": "harmonic phonons by finite displacements in r²SCAN", "program": "Our DFT code for the forces and phonopy 4.13 for the interpolation, with our own scripts for the force constants and sums", "known_error": "In our tests of r²SCAN, 11 of 136 crystals with a measured structure had an imaginary mode, and in 7 crystals whose lowest mode was at 20i to 73i cm⁻¹, VASP's lay within 9 cm⁻¹ of it."}, "notes": ["Our tests of these vibrations against measurement had no crystal with a partly filled 4f shell in the core.", "The remaining notes are on the crystal's structure and ground state.", "Er is calculated as trivalent, with its 4f electrons held in the core, so their moment and levels are left out. Its PAW file is pslibrary's, regenerated with an added f projector that was set by agreement with VASP.", "The gap in r²SCAN is usually too narrow, but the 4f levels that are left out, above all Pr's and Tb's, can really lie inside a wide gap, and make the real one narrower still."], "caution": "Some of these results are doubtful; see the notes after them.", "values": {"conductivity_W_per_m_K": null}, "structure": {"cell": {"a": 8.78}, "sites": [["Rb", "8c", 0.25, 0.25, 0.25], ["Na", "4a", 0, 0, 0], ["Er", "4b", 0.5, 0.5, 0.5], ["F", "24e", 0.2569, 0, 0]], "relaxed_in": "r²SCAN", "starting_structure": "a calculated one from the Materials Project"}, "ground_state": {"method": "r²SCAN", "program": "our DFT code", "energy_above_hull_meV_per_atom": 0, "magnetic_order_without_4f_moments": "none"}, "notes_on_the_results": {"notes": ["No conductivity was calculated, since the Boltzmann equation needs every phonon to be real.", "There are imaginary modes at 3 of the 8 wavevectors that were calculated. The lowest calculated mode is 29i cm⁻¹ at Γ. It has 100% of its kinetic energy on F. F moves furthest. So the crystal would distort at 0 K, unless zero-point motion prevents it. Heat can make such a structure stable, which harmonic phonons can't show."]}, "run_times": {"this_property": ["Our DFT code, r²SCAN single point, 13 runs: from 10 s (10 atoms, 4×4×4 k-mesh) to 36 s (20 atoms, 32 k-points) on 4 vCPUs (AMD EPYC), summing to 5.2 min.", "Our DFT code, r²SCAN single point, 25 runs (40 atoms, 16 k-points): 15 to 31 s each on 16 vCPUs (AMD EPYC), summing to 9.0 min.", "Our DFT code, r²SCAN DFPT permittivity and Born charges with their ground state (10 atoms, 4×4×4 k-mesh): 20 s on 4 vCPUs (AMD EPYC).", "phonopy, phonon spectrum and thermal properties from given force constants (10 atoms): 3 s on 4 vCPUs (AMD EPYC).", "phonopy, phonon density of states from given force constants (10 atoms): 4 s on 4 vCPUs (AMD EPYC).", "Together these used 2.8 vCPU-hours."]}}